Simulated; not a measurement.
{"material": "amorphous Sb₁₀Te₉₀", "nominal_atomic_percent": {"Sb": 10.0, "Te": 90.0}, "how_its_cells_were_made": "A learned potential (a NEP) cooled 6 melts of about 100 atoms (starting temperature 1200 K) at 0.7 to 6.3 K/ps, under 0.3 GPa, and another, PET-MAD, annealed them. VASP, in r²SCAN+rVV10 without spin, then relaxed each glass's atoms and volume at 0 K. The melts were cooled under a load, which was chosen to bring six trial glasses near their measured densities. So fast a quench leaves more disorder than a real glass has, and the composition may really crystallise or unmix.", "cell": "Number 1 of 5. One cell's values scatter about the glass's.", "atoms_in_the_cell": {"Sb": 10, "Te": 90}, "structure": {"method": "A learned potential's quench, last relaxed in r²SCAN+rVV10 by our DFT code.", "cubic_cell_side_angstrom": 15.382, "positions_angstrom": {"Sb": [[14.95, 9.81, 2.27], [2.85, 9.19, 8.54], [3.22, 10.82, 12.3], [14.06, 14.48, 2.12], [4.92, 2.22, 12.42], [11.42, 8.95, 4.08], [14.41, 13.69, 6.48], [7.37, 3.9, 5.61], [12.35, 1.93, 7.28], [7.47, 0.16, 15.19]], "Te": [[2.68, 12.97, 0.94], [1.26, 8.41, 0.07], [10.01, 12.83, 2.54], [7.61, 10.96, 6.24], [4.3, 13.25, 13.92], [2.4, 5.43, 6.35], [15.28, 9.23, 5.99], [4.13, 4.26, 2.9], [6.86, 3.62, 2.8], [5.13, 11.04, 9.46], [11.74, 0.9, 0.44], [3.21, 5.11, 14.28], [14.23, 15.24, 8.88], [14.74, 6.98, 14.0], [2.07, 1.88, 12.01], [6.61, 8.11, 10.09], [3.81, 1.94, 4.79], [8.87, 2.14, 9.04], [0.12, 0.11, 15.1], [8.38, 0.08, 3.18], [0.12, 11.79, 9.94], [0.57, 4.69, 15.19], [2.88, 15.02, 9.87], [2.14, 8.18, 11.34], [10.26, 13.87, 15.17], [7.9, 12.77, 9.18], [5.99, 14.57, 6.65], [11.28, 7.64, 10.27], [10.06, 14.35, 8.18], [8.13, 6.86, 14.48], [8.36, 0.98, 5.78], [14.84, 1.56, 3.27], [4.56, 6.43, 0.93], [12.62, 15.22, 4.88], [13.28, 7.39, 2.48], [5.71, 0.06, 10.81], [5.66, 13.13, 4.28], [0.95, 10.95, 14.2], [7.5, 6.88, 2.79], [13.29, 11.04, 4.39], [13.09, 3.5, 1.43], [4.75, 7.08, 8.27], [10.06, 11.83, 5.48], [10.85, 3.93, 5.51], [5.05, 10.64, 2.05], [4.97, 4.33, 10.47], [4.15, 14.98, 2.43], [2.67, 10.27, 5.57], [5.06, 7.06, 12.25], [8.66, 9.89, 12.7], [5.1, 9.44, 13.81], [1.61, 1.87, 1.31], [0.39, 13.45, 12.24], [8.06, 0.71, 12.48], [7.86, 4.76, 8.81], [5.03, 3.08, 6.97], [1.46, 14.93, 5.74], [10.36, 2.13, 2.58], [13.19, 13.72, 13.36], [7.66, 9.68, 2.66], [11.43, 3.05, 9.87], [0.78, 7.11, 7.9], [1.43, 1.38, 7.93], [11.36, 9.35, 12.39], [12.31, 0.57, 11.82], [12.73, 7.67, 6.55], [14.21, 4.34, 10.97], [0.77, 12.87, 3.39], [8.69, 12.56, 11.83], [13.93, 2.54, 13.06], [11.22, 9.53, 8.16], [8.57, 8.24, 6.76], [1.79, 4.24, 10.57], [4.82, 1.28, 15.32], [12.21, 13.17, 9.4], [13.88, 5.23, 4.78], [10.59, 7.05, 0.49], [8.86, 5.3, 12.33], [3.68, 12.98, 7.94], [9.77, 3.15, 13.81], [10.26, 5.72, 7.61], [1.17, 5.77, 3.9], [14.68, 3.55, 7.09], [13.26, 10.84, 0.22], [14.91, 9.27, 10.82], [6.35, 6.97, 5.36], [10.7, 10.29, 1.29], [3.39, 8.74, 3.24], [6.75, 12.79, 15.06], [11.91, 4.89, 14.53]]}}, "density": {"method": "The volume that VASP's r²SCAN+rVV10 gave after the learned potential's quench.", "known_error": "It was about 4% under the measured density in 32 chalcogenide glasses and films.", "g_per_cm3": 5.79}, "thermal_conductivity": {"method": "Calculated by the harmonic theory of Allen and Feldman, in r²SCAN+rVV10 without spin, by our plane-wave PAW DFT code. That relaxed the cell's atoms again at its volume, to 0.003 eV/Å, and found its force constants by perturbation theory, at 300 eV and Γ. They were interpolated to 4×4×4 wavevectors. The long-ranged forces of the Born charges are left out in this cell, where the filled and empty levels at that k-point, which may be a defect's, lie within 0.5 eV, and the levels there are smeared by 0.05 eV. A mode's diffusivity sums its couplings to the others by the heat flux, and we gave that sum's delta function a Gaussian's standard deviation of 0.25 meV, which is four spacings of the lower half of the modes. The modes have Bose–Einstein statistics, and the structure is frozen at every temperature. Anharmonicity, the long free paths of sound waves, any electrons' heat and a film's interfaces are left out.", "known_error": "It usually reads low, and it failed its check on changes. For about 35 chalcogenide glasses and films at room temperature, it gave a median of about 0.75 of the measured value, and 0.6 to 1.15 for eight in ten. Most bulk selenides read about 0.7, as did Ge₂Sb₂Te₅, the best-measured film, while one laboratory's films and two Te-rich glasses mostly read high. It followed the changes among bulk Ge–Ga–Se glasses, but among like tellurides it did worse than assuming none. Other temperatures are unchecked, and many such glasses soften or crystallise below 600 K.", "at_300_k_w_per_m_k": 0.149, "along_x_y_and_z_at_300_k_w_per_m_k": [0.156, 0.146, 0.146], "by_temperature_w_per_m_k": {"100 K": 0.141, "150 K": 0.146, "200 K": 0.148, "250 K": 0.149, "300 K": 0.149, "400 K": 0.15, "500 K": 0.15, "600 K": 0.15}}, "notes_on_the_results": {"remarks": ["5 of the 6 melts showed Bragg peaks at first, and ended amorphous only when cooled again, faster.", "One melt gave no relaxation. The relaxation stalled."]}, "run_times": ["r²SCAN+rVV10 relaxation, perturbation theory and Allen–Feldman sums in our DFT code (100 atoms): 3,829 s on 16 vCPUs (AMD EPYC)."]}